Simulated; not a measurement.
{"formula": "BaSI", "space_group": "C2/m", "property": "electric field gradients and quadrupole couplings", "method": {"name": "r²SCAN+rVV10", "program": "dft", "known_error": "In our tests on 74 crystals, 83 quadrupole couplings of various elements lay typically 10% from the measured ones, and within 25% four times in five, though small ones can be far off."}, "notes": ["The gradients are for atoms at rest. Vzz is the tensor's principal value of largest size. A coupling is the size of eQVzz/h, for the isotope's tabulated quadrupole moment Q (Stone, IAEA, INDC(NDS)-0833, 2021).", "Spin–orbit coupling is left out, which can move the gradients at and beside I. In our tests it moved some heavy elements' by next to nothing, and Bi's in Bi₂Se₃ by over half.", "The remaining notes are on the crystal's structure and ground state.", "The gap in r²SCAN+rVV10 is typically 20 to 30% too narrow, by our tests."], "caution": "The crystal's structure or ground state is in some doubt; see the notes after the results.", "values": {"sites": {"Ba": {"Vzz_1e21_V_per_m2": 8.94, "asymmetry": 0.31, "isotope": "137Ba", "quadrupole_coupling_size_MHz": 51.0, "highest_NQR_line_MHz": 25.9}, "S": {"Vzz_1e21_V_per_m2": 28.1, "asymmetry": 0.11, "isotope": "33S", "quadrupole_coupling_size_MHz": 47.2, "highest_NQR_line_MHz": 23.6}, "I": {"Vzz_1e21_V_per_m2": 3.3, "asymmetry": 0.49, "Vzz_axis": "towards a neighbouring Ba", "isotope": "127I", "quadrupole_coupling_size_MHz": 54.9, "highest_NQR_line_MHz": 15.8}}}, "structure": {"cell": {"a": 7.67, "b": 6.333, "c": 8.838, "beta": 92.47}, "sites": [["Ba", "4i", 0.2032, 0, 0.7785], ["S", "4g", 0, 0.3338, 0], ["I", "4i", 0.2392, 0, 0.3674]], "relaxed_in": "r²SCAN+rVV10", "starting_structure": "a calculated one from the Alexandria database"}, "ground_state": {"method": "r²SCAN+rVV10", "program": "dft", "energy_above_hull_meV_per_atom": 47, "magnetic_order": "none"}, "notes_on_the_results": {"notes": ["By Löwdin's projections, I's p orbital along the axis of Vzz holds 1.80 electrons, and the two across it 1.78 each on average. These counts move charge from anions to cations, so they compare only between sites with like neighbours, and to about 0.03 electron. In our tests an imbalance of under 0.2 electron followed the gradient poorly.", "The remaining notes are on the crystal's structure and ground state.", "The crystal's relaxation moved far from the starting structure.", "The crystal's strongest bonds, judged by their lengths, formed layers before its relaxation, and now form a three-dimensional network."]}, "run_times": {"this_property": ["r²SCAN+rVV10 single point with electric field gradients (6 atoms, 192 k-points): 24 s on 4 vCPUs (Intel Xeon).", "r²SCAN+rVV10 single point (6 atoms, 192 k-points): 20 s on 4 vCPUs (Intel Xeon).", "Together these used 2.9 vCPU-minutes."]}}